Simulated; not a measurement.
{"formula": "HoCu4Ag", "space_group": "F-43m", "property": "orbital make-up of the electronic states", "method": {"name": "r²SCAN, with Löwdin's projections of the states", "program": "our DFT code", "known_error": "In our tests on 61 crystals, our DFT code and VASP agreed within 0.05 eV on a centre and 1 point on a share nine times in ten, but another choice of orbitals often changes a share by 10 to 60% of itself, and typically moves a centre by 0.1 eV, or by 0.3 for an early metal's d and 0.7 for a metal's p."}, "notes": ["Our DFT code projects the states on free atoms' orbitals, made orthogonal by Löwdin's method, and our own script averages over energy, so counts and shares are approximate.", "A shell's centre is the mean energy of the middle 80% of its filled states, over all its element's atoms, and its marks are the means around their 10% and 90% points. Its count includes its share of the bonds, so a formally empty shell has one too.", "Energies are from the Fermi level, and states are counted down to −12 eV, or −17 for Ho 5d. A shell may have gaps between its marks, so its centre is a mean and needn't be a level. Weight in a distant band can pull a mark far out, and the centre too.", "Densities of states are of both spins, and are converged to about 5%, except beside narrow peaks and in dips. Those at the Fermi level are averaged over about 0.1 eV, so beside a steep edge they take in its tail.", "The d shell of Ho is wide enough to take in part of the neighbours' states, so its weight in the filled states and at the Fermi level can be too high.", "The remaining notes are on the crystal's structure and ground state.", "Ho is calculated as trivalent, with its 4f electrons held in the core, so their moment and levels are left out. Its PAW file is pslibrary's, regenerated with an added f projector that was set by agreement with VASP."], "caution": "Some of these results are doubtful; see the notes after them.", "values": {"filled_shells": {"Ho 5d": {"electrons_per_atom": 2.6, "centre_eV": -2.73, "lower_mark_eV": -5.8, "upper_mark_eV": -0.2}, "Cu 3d": {"electrons_per_atom": 9.7, "centre_eV": -3.13, "lower_mark_eV": -4.4, "upper_mark_eV": -2.1}, "Ag 4d": {"electrons_per_atom": 9.8, "centre_eV": -5.14, "lower_mark_eV": -5.8, "upper_mark_eV": -3.4}}, "states_at_the_fermi_level_per_eV_per_atom": 0.56, "mean_states_per_eV_per_atom_in_ranges_from_the_fermi_level": {"−1.5 to 0 eV": 0.33, "−0.3 to 0 eV": 0.59, "0 to 0.3 eV": 0.4, "0 to 1.5 eV": 0.24}, "shares_at_the_fermi_level_percent": {"Ho 5d": 32, "Cu 3d": 22, "Ag 4d": 1, "the rest": 45}, "states_at_the_fermi_level_per_eV_per_atom_of_its_element": {"Ho 5d": 1.09, "Cu 3d": 0.18, "Ag 4d": 0.026}}, "structure": {"cell": {"a": 7.054}, "sites": [["Ho", "4a", 0, 0, 0], ["Cu", "16e", 0.624, 0.624, 0.624], ["Ag", "4c", 0.25, 0.25, 0.25]], "relaxed_in": "r²SCAN", "starting_structure": "a calculated one from the Materials Project"}, "ground_state": {"method": "r²SCAN", "program": "our DFT code", "energy_above_hull_meV_per_atom": 0, "magnetic_order_without_4f_moments": "none"}, "repeats": [{"of": "the analysis of the shells", "report": ["Our own script projected VASP's r²SCAN states of our DFT code's structure on free atoms' orbitals, made orthogonal by Löwdin's method, so counts and shares are approximate.", "Filled states per atom, of the shells that this analysis covers, with their centre, and in brackets their mean energies around the 10% and the 90% mark: Ho 5d, 2.7 electrons at −2.79 eV (−5.82 to −0.22); Cu 3d, 9.7 electrons at −3.14 eV (−4.36 to −2.15); Ag 4d, 9.8 electrons at −5.14 eV (−5.79 to −3.35).", "Energies are from the Fermi level, and states are counted down to −12 eV, or −17 for Ho 5d. A shell may have gaps between its marks, and a little weight in a distant band can pull either one far out. The d shell of Ho is wide enough to take in part of its neighbours' states, so its count can be too high."]}, {"of": "the analysis of the Fermi level", "report": ["Our own script projected VASP's r²SCAN states of our DFT code's structure on free atoms' orbitals, made orthogonal by Löwdin's method, so counts and shares are approximate.", "States at the Fermi level, per eV and per atom of each element: Ho 5d 1.141, Cu 3d 0.186 and Ag 4d 0.026. So the states there are 33% Ho 5d, 22% Cu 3d, 1% Ag 4d and 44% in other orbitals. The d shell of Ho is wide enough to take in part of its neighbours' states, so its share can be too high.", "All the states, of both spins, per eV and atom: 0.573 at the Fermi level. Below it they average 0.594 over 0.3 eV and 0.331 over 1.5 eV, and above it 0.396 and 0.236.", "Within 1.5 eV of the Fermi level, and averaged over about 0.1 eV, that density is highest (0.62) at −0.20 eV, and stays above half of that from −0.58 to +0.68 eV. It is lowest (0.032) at +1.30 eV."]}], "notes_on_the_results": {"notes": ["Within 1.5 eV of the Fermi level the density of states, per eV and atom and averaged over about 0.1 eV, is highest (0.62) at −0.20 eV. It stays above half of that from −0.58 to +0.68 eV. Within 1.5 eV of the Fermi level it is lowest (0.033) at +1.30 eV.", "The rest of the states lies in shells that aren't named, such as most elements' outer s, or in no orbital, as between the atoms. At the Fermi level it is so large that the named shells are a poor description. Most metals' empty p shells aren't projected on, so their neighbours' counts and shares take in part of that weight."]}, "run_times": {"this_property": ["Our DFT code, r²SCAN single point with density of states (6 atoms, 9×9×9 k-mesh, 16×16×16 k-mesh for the density of states): 23 s on 4 vCPUs (AMD EPYC)."]}}